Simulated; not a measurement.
{"formula": "AlB12C2", "space_group": "Cm", "property": "band gap and magnetic moments under pressure", "method": {"name": "r²SCAN, from cells of slightly less and more volume with the shape and atoms relaxed, at 0 K", "program": "dft", "known_error": "In our tests of r²SCAN on nine mostly stiff crystals without moments, the gap's dE/d ln V was on average 1.0 eV from the measured one and its dE/dP 7 meV per GPa, though a soft crystal's error per GPa can be many times that, and those tests say nothing of a magnet's slopes."}, "notes": ["The remaining notes are on the crystal's structure and ground state.", "r²SCAN can choose the wrong magnetic order, or give one to a crystal that really has none."], "caution": "Some of these results are doubtful; see the notes after them.", "values": {"gap_slope_with_pressure_meV_per_GPa": -1.8, "gap_slope_with_log_volume_eV": 0.42, "least_direct_gap_slope_with_log_volume_eV": -0.04, "log_moment_slope_with_log_volume": 0.34, "hydrostatic_bulk_modulus_GPa": 230}, "structure": {"cell": {"a": 9.069, "b": 5.619, "c": 5.238, "beta": 120.59}, "sites": [["Al", "2a", 0, 0, 0], ["B", "2a", 0.2217, 0, 0.9607], ["B", "2a", 0.4064, 0, 0.6266], ["B", "2a", 0.4152, 0, 0.9626], ["B", "2a", 0.6026, 0, 0.6141], ["B", "4b", 0.0729, 0.3374, 0.2889], ["B", "4b", 0.2487, 0.1628, 0.3082], ["B", "4b", 0.3444, 0.2561, 0.0981], ["B", "4b", 0.47, 0.2593, 0.4977], ["C", "2a", 0.0351, 0, 0.6713], ["C", "2a", 0.7712, 0, 0.9207]], "relaxed_in": "r²SCAN", "starting_structure": "a guess, made by putting other elements into another crystal's structure, and relaxing or resizing it with learned potentials"}, "ground_state": {"method": "r²SCAN", "program": "dft", "energy_above_hull_meV_per_atom": 0, "band_gap_eV": 0.33, "magnetic_order": "antiferromagnetic"}, "notes_on_the_results": {"notes": ["With 1% less and more volume (steps of 0.01 in ln V), and the shape and atoms relaxed, in the same magnetic order, the pressure changes by +2.34 and −2.26 GPa, which is a bulk modulus of 230 GPa. Each 1% of volume changes a by 0.37%, b by 0.31% and c by 0.38%, and the angles too.", "The r²SCAN gap changes by −5 meV when squeezed and by +4 meV when stretched, so dE/d ln V is 0.42 eV and dE/dP is −1.8 meV per GPa.", "The least direct gap changes by 0 meV when squeezed and by −1 meV when stretched, so its dE/d ln V is −0.04 eV and its dE/dP is 0.2 meV per GPa.", "The integral of the spin density's size, which is 0.06 μB per atom, changes by −0.35% when squeezed and by +0.33% when stretched, so d ln m/d ln V is 0.34.", "A slope of under 1 eV in the volume is within the method's error, so even its sign is unsure.", "The remaining notes are on the crystal's structure and ground state.", "In r²SCAN, a gap as narrow as this crystal's is often half the real one, or less."]}, "run_times": {"this_property": ["r²SCAN relaxation in a fixed cell, 7 runs (30 atoms, 192 k-points, spin-polarised): from 23 s (1 step) to 43 s (5 steps) on 16 vCPUs (AMD EPYC), summing to 3.9 min.", "r²SCAN single point with band energies, 3 runs (30 atoms, 192 k-points, bands at 61 k-points, spin-polarised): 23 to 28 s each on 16 vCPUs (AMD EPYC), summing to 75 s.", "Together these used 82 vCPU-minutes."]}}